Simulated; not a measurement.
{"formula": "Ba5Os3O15Cl", "space_group": "P6_3cm", "property": "magnetic ground state among collinear orders", "method": {"name": "r²SCAN", "program": "dft", "known_error": "On insulators without a U in our tests, it told rightly whether a magnet has a net moment or is an antiferromagnet in 124 of 135, missed measured ordered moments by 0.4 μB on average, and gave an order to 9 of 22 that really have none. Its competing phases and elements may have used any of our builds. Put on one zero, their energies agreed within 0.13 meV per atom in nine of ten, but about one magnetic run in fifty ended in another state."}, "notes": ["The moments are spins alone, and a site's is that within a sphere whose radius is about 0.4 of its atom's shortest bond. That holds only a third to three quarters of a 4d or 5d ion's spin.", "A label such as O2 counts that element's sites, in the structure's order.", "The values with spin–orbit coupling rest on a further run, with no atom moved and the spins started along c. All the others leave it out.", "With spin–orbit coupling a gap in r²SCAN is usually too narrow, so it needn't be nearer the real one than the gap without.", "The magnetic orders were compared without spin–orbit coupling, which is strong on Os, and can change which is lowest."], "caution": "Some of these results are doubtful; see the notes after them.", "structure": {"cell": {"a": 10.954, "c": 7.853}, "sites": [["Ba", "4b", "1/3", "2/3", 0], ["Ba", "6c", 0.2639, 0, 0.2337], ["Os", "6c", 0.3886, 0, 0.7866], ["Cl", "2a", 0, 0, 0.4538], ["O", "6c", 0.2947, 0, 0.6109], ["O", "12d", 0.13, 0.5527, 0.2555], ["O", "12d", 0.1312, 0.3889, 0.9332]], "relaxed_in": "r²SCAN", "starting_structure": "a calculated one from the Materials Project"}, "values": {"magnetic_order": "ferromagnetic", "kind_of_order_is_decided_in_this_method": false, "net_moment_μB_per_formula_unit": 3.0, "magnetisation_T": 0.086, "site_moments_μB": {"Os": 0.34, "O2": 0.07, "O3": 0.08}, "with_spin_orbit": {"sizes_of_spin_moments_μB": {"Os": 0.33}, "net_spin_moment_μB_per_formula_unit": 2.91}, "without_it_on_the_same_k_points": {"sizes_of_spin_moments_μB": {"Os": 0.34}, "net_spin_moment_μB_per_formula_unit": 3.0}, "list_of_orders": [{"order": "parallel spins", "energy_meV_per_magnetic_atom": 0}, {"order": "spins opposed in 1/3 of the Os–Os pairs at 4.62 Å and 1/3 at 5.79 Å", "energy_meV_per_magnetic_atom": 0.4}, {"order": "spins opposed in none of the Os–Os pairs at 4.62 Å and 1/3 at 5.79 Å", "energy_meV_per_magnetic_atom": 0.4}, {"order": "spins opposed in all of the Os–Os pairs at 4.62 Å and 1/3 at 5.79 Å", "energy_meV_per_magnetic_atom": 0.4}]}, "ground_state": {"method": "r²SCAN", "program": "dft", "energy_above_hull_meV_per_atom": 0}, "notes_on_the_results": {"notes": ["By their coarse meshes of k-points, the list's energies can be several meV off.", "The lowest orders that were compared lie within 1 meV per magnetic atom of each other, so in this method the crystal would order only below about 10 K, if at all, unless other pairs of spins couple more strongly.", "The magnetic order is undecided, since the lowest states are too close to rank with confidence. One of them has a net moment of 2.0 μB per formula unit, and the values are for another.", "This is the lowest state found from 13 collinear starts. The list's distances and energies, per Os, are from rougher runs with fewer k-points, on the structure relaxed from parallel spins. With the full k-points, and relaxed only where that promised a gain, the best other state lies 0.4 meV per Os higher. The list leaves out further states, from +0.5 up.", "The ground state's band edges weren't searched for again with spin–orbit coupling, so its gap with that may be too wide.", "Without a U, the gap in r²SCAN of a compound with moments on an open d shell can be several times too narrow."]}}